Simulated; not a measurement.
{"formula": "La6MgSi2", "space_group": "Immm", "property": "electric field gradients and quadrupole couplings", "method": {"name": "r²SCAN", "program": "dft", "known_error": "These runs use the DFT code's usual PAW data, as the ground state did."}, "notes": ["The gradients are for atoms at rest. Vzz is the tensor's principal value of largest size. A coupling is the size of eQVzz/h, for the isotope's tabulated quadrupole moment Q (Stone, IAEA, INDC(NDS)-0833, 2021). A site's number counts its element's sites in the structure's order.", "The gradients are those of the magnetic state, whose order, uneven filling of the orbitals or slight distortion can give a site a gradient or an asymmetry that the structure's symmetry forbids. Where it makes a site's atoms differ, the largest is given. An NQR line leaves out the hyperfine field of that order, which would split it."], "caution": "The crystal's structure or ground state is in some doubt; see the notes after the results.", "structure": {"cell": {"a": 10.29, "b": 10.495, "c": 10.701}, "sites": [["La", "8l", 0, 0.2029, 0.2555], ["La", "8m", 0.3058, 0, 0.3313], ["La", "8n", 0.2758, 0.1736, 0], ["Mg", "2a", 0, 0, 0], ["Mg", "2c", 0.5, 0.5, 0], ["Si", "4g", 0, 0.3325, 0], ["Si", "4j", 0.5, 0, 0.1122]], "relaxed_in": "r²SCAN", "starting_structure": "a calculated one from the Alexandria database"}, "values": {"sites": {"La1": {"Vzz_1e21_V_per_m2": 11.9, "asymmetry": 0.62, "Vzz_axis": "along a", "isotope": "139La", "quadrupole_coupling_size_MHz": 59.4, "highest_NQR_line_MHz": 12.2}, "La2": {"Vzz_1e21_V_per_m2": -5.47, "asymmetry": 0.28, "Vzz_axis": "along a", "isotope": "139La", "quadrupole_coupling_size_MHz": 27.2, "highest_NQR_line_MHz": 5.79}, "La3": {"Vzz_1e21_V_per_m2": -15.9, "asymmetry": 0.09, "Vzz_axis": "towards a neighbouring Si", "isotope": "139La", "quadrupole_coupling_size_MHz": 79.1, "highest_NQR_line_MHz": 16.9}, "Mg1": {"Vzz_1e21_V_per_m2": 0.73, "asymmetry": 0.5, "isotope": "25Mg", "quadrupole_coupling_size_MHz": 3.5, "highest_NQR_line_MHz": 1.01}, "Mg2": {"Vzz_1e21_V_per_m2": 1.16, "asymmetry": 0.72, "isotope": "25Mg", "quadrupole_coupling_size_MHz": 5.57, "highest_NQR_line_MHz": 1.54}, "Si1": {"Vzz_1e21_V_per_m2": 3.03, "asymmetry": 0.32}, "Si2": {"Vzz_1e21_V_per_m2": -2.01, "asymmetry": 0.76}}}, "ground_state": {"method": "r²SCAN", "program": "dft", "energy_above_hull_meV_per_atom": 27, "magnetic_order": "ferromagnetic"}, "notes_on_the_results": {"notes": ["At Mg1, Mg2, Si1 and Si2, a coarser mesh of k-points may change the gradient by up to a quarter, or by 0.04 × 10²¹ V/m² where it is small.", "The remaining notes are on the crystal's structure and ground state.", "DFT often gives a metal weak moments that the real one lacks, so this one's may not be real."]}, "run_times": {"this_property": ["r²SCAN single point with electric field gradients (18 atoms, 7×7×7 k-mesh, spin-polarised): 6.1 min on 16 vCPUs (Intel Xeon).", "r²SCAN single point with electric field gradients on a coarser k-mesh as a check (18 atoms, 192 k-points, spin-polarised): 4.3 min on 16 vCPUs (Intel Xeon).", "Together these used 2.8 vCPU-hours."]}}